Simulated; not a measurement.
{"property": "XPS core-level shifts at a defect", "host": "zinc-blende InP", "formula": "InP", "space_group": "F-43m", "defect": "P on a site of In next to an interstitial H", "symbol": "P_In–H_i(+1)", "charge": 1, "series": ["Core-level shifts of the host's atoms around an interstitial guest next to P on a site of In in zinc-blende InP"], "method": "Every value is calculated by DFT, and not measured, in the plane-wave PAW program VASP 6.6.1. The cell has 216 sites, on a lattice from r²SCAN in our DFT code, with one mean-value k-point, a cutoff of 320 eV and the PAW files H, In and P_GW. The In that gets a hole has In_d instead, whose d shell is in the valence, both with the hole and without, but not in the relaxation or the table of atoms. The start is the lowest state of this charge in an earlier search of many sites, shapes and spins, in r²SCAN and HSE06. Its relaxation is in the meta-GGA r²SCAN, as a closed shell. That state's bonds, charges and core levels are used to choose at most three atoms, within 5.5 Å of the defect. On that structure, r²SCAN, the screened hybrid HSE06 and the GGA PBEsol give each one's binding energy as the difference of two total energies (ΔSCF), without and with a whole core hole. Its electron leaves the cell, the valence electrons relax, and the atoms and the other core electrons are held. The hole has no spin, and there is no spin–orbit coupling. Such an energy holds a constant of the PAW file, so only its shift is given, from a reference in the same supercell. Our own code aligns each cell with the perfect one by its far atoms' core levels, and takes out the potential of a charged defect's images, as Kumagai and Oba's point charges (Phys. Rev. B 89, 195205) in the crystal's calculated static permittivity. Bader charges are from critic2, with the smooth valence density summed in the whole density's basins, so they can differ from all-electron ones. The warm-ups start from neutral atoms' density, which in a charged cell draws a harmless warning from VASP's mixer (BRMIX).", "definitions": "A positive shift is to a higher binding energy. It's that between two peaks of one sample, with one Fermi level, in the limit of few defects. A defect that moves the Fermi level also moves all the peaks together, which isn't counted. A charged defect's own potential is counted, with no screening by free carriers or by a nearby defect of the other sign. The initial-state part is from the Kohn–Sham core level in the ground state, and the screening part is the rest, which is negative where the electrons screen the hole better than at the reference. The final state is the one that an SCF with a closed shell reached, and there are no satellites, widths or intensities. Few atoms lie beside a dilute defect, so a shift doesn't show that its peak could be seen. A small v is a vacancy.", "lab_check": "This method missed its lab check, whose mark was a mean miss of 25%. On 36 shifts of a host's atom with one or two known bonds changed, r²SCAN's mean miss was 0.63 eV, or 56% of the measured shifts' mean size (59% in HSE06 and 52% in PBEsol). Of the 34 that were measured at 0.3 eV or more, it gave 33 the right sign and 1 almost no shift, but it gave the smaller shift of Si–H in silicon the wrong sign. All are lines of O, C, Si, Ge or As, so no metal's line was checked, and none was measured at a lone defect in a bulk crystal. They are of the same bond at a surface, at an interface or in a film, where its strain, screening and charge differ. Our shift was too large in 13 of the 14 where our defect was charged (mostly O–H), and too small in 15 of the 22 where it was neutral. On 6 shifts between two forms of a guest, mostly in heavily doped or implanted samples, r²SCAN's mean miss was 2.55 eV (89%), with every sign right. Most of that miss is from two shifts in SiO₂ between forms of opposite charge, which it made about 2.5 times too large.", "known_error": "In our tests in r²SCAN, a cell about twice as large moved 35 shifts at 16 charged defects by a mean 0.02 eV (1.5% of their mean size) and at most 0.08, and 12 shifts at 6 neutral ones by a mean 0.04 eV (6%) and at most 0.15, at a deep defect in silicon. A cutoff of 600 eV with harder PAW files for the light elements moved 20 shifts by a mean 0.01 eV (0.7%). Like atoms' core levels in the perfect cells differ by up to 0.04 eV, and mostly by under 0.01, so a shift of under 0.1 eV means little. Searching 61 defects again, with three times the random moves, found a lower state at 7 of their 183 stable charges (4%).", "notes": ["H has no core level.", "With one k-point, atoms that should be alike beside a deep defect in silicon can differ in their places and shifts, and the most shifted of them is the one given. This host's narrow gap probably gives it the same error.", "In our tests on a few gas molecules, the frozen core of this PAW file for P made P 2p shifts about 8% larger than all-electron ΔSCF's in PySCF."], "lines": [{"line": "P 2p", "atom": "P3", "which": "a P that is bonded to H, and is on or near a site of its own, 1.4 Å from the nearest part of the defect", "neighbours_in_r²SCAN": "1 H at 1.43 Å, 3 In at 2.56 Å and 1 P at 3.25 Å", "Bader_charge_in_r²SCAN_e": -0.09, "against": "the line of P in the perfect crystal", "shift_eV": {"r²SCAN": 0.48, "HSE06": 0.46, "PBEsol": 0.41}, "agreement_between_methods": "The three methods agree on the sign. They span 0.07 eV, or 16% of their mean size.", "parts_in_r²SCAN_eV": {"initial_state": 0.17, "screening": 0.31}, "alignment_and_images_included_in_r²SCAN_eV": 0.16, "reference_sites_in_r²SCAN": [{"neighbours": "4 In at 2.56 Å", "Bader_charge_e": -0.82}]}, {"line": "P 2p", "atom": "P1", "which": "of the P at and around the defect, the one with the largest initial-state shift, which is part of the defect itself, on no site of P's own or sharing one", "neighbours_in_r²SCAN": "3 P at 2.26 Å", "Bader_charge_in_r²SCAN_e": 0.05, "against": "the line of P in the perfect crystal", "shift_eV": {"r²SCAN": 2.13, "HSE06": 2.12, "PBEsol": 1.9}, "agreement_between_methods": "The three methods agree on the sign. They span 0.23 eV, or 11% of their mean size.", "parts_in_r²SCAN_eV": {"initial_state": 1.86, "screening": 0.27}, "alignment_and_images_included_in_r²SCAN_eV": 0.16, "reference_sites_in_r²SCAN": [{"neighbours": "4 In at 2.56 Å", "Bader_charge_e": -0.82}]}, {"line": "In 3d", "atom": "In17", "which": "of the In at and around the defect, the one with the largest initial-state shift, which is on or near a site of its own, 4.1 Å from the nearest part of the defect", "neighbours_in_r²SCAN": "4 P at 2.54 to 2.65 Å", "Bader_charge_in_r²SCAN_e": 0.83, "against": "the line of In in the perfect crystal", "shift_eV": {"r²SCAN": 0.35, "HSE06": 0.37, "PBEsol": 0.33}, "agreement_between_methods": "The three methods agree on the sign. They span 0.04 eV, or 11% of their mean size.", "parts_in_r²SCAN_eV": {"initial_state": 0.36, "screening": -0.01}, "alignment_and_images_included_in_r²SCAN_eV": 0.15, "reference_sites_in_r²SCAN": [{"neighbours": "4 P at 2.56 Å", "Bader_charge_e": 0.82}]}], "structure_in_r²SCAN": {"shape": "One P lies on a 4-fold site of In, with 3 P at 2.26 Å. One H lies between the sites, with 1 P at 1.43 Å. Those two atoms are 4.68 Å apart.", "largest_force_eV_per_Å": 0.03, "triplet_above_the_closed_shell_at_this_structure_and_k_point_eV": 1.59, "nearest_and_most_shifted_atoms": {"columns": "atom, x, y and z (Å from the defect's middle), Bader charge (e), and initial-state shift (eV; In 3d and P 2p) from its own site in the perfect crystal, or for one of the defect's own atoms from its reference. The initial-state shifts of In are rough here, with the d shell frozen, which has moved them by up to 0.6 eV, or more than their size", "rows": ["P1 -1.350 -1.352 -1.350 +0.05 +1.86", "H2 1.350 1.352 1.350 -0.51 –", "P3 0.526 0.528 0.526 -0.09 +0.17", "P4 -2.683 -2.682 -0.107 -0.58 +0.94", "P5 -0.107 -2.682 -2.683 -0.58 +0.94", "P6 -2.681 -0.106 -2.681 -0.59 +0.93", "In7 1.730 1.733 -1.382 +0.82 +0.14", "In8 -1.382 1.733 1.730 +0.82 +0.14", "In9 1.730 -1.381 1.730 +0.82 +0.14", "P10 0.158 3.176 3.174 -0.81 +0.10", "P11 3.175 3.176 0.158 -0.81 +0.10", "P12 3.175 0.157 3.175 -0.81 +0.10", "In13 1.645 4.601 1.644 +0.83 +0.15", "In14 1.645 1.645 4.599 +0.83 +0.15", "In15 4.599 1.646 1.645 +0.83 +0.15", "In16 1.549 -4.211 -1.294 +0.82 +0.43", "In17 -4.213 -1.292 1.548 +0.83 +0.44", "In18 1.548 -1.292 -4.213 +0.83 +0.44", "In19 -1.294 1.550 -4.212 +0.82 +0.43", "In20 -4.212 1.550 -1.294 +0.82 +0.43"]}, "primitive_cell_Å": ["2.9534 -2.9534 0.0000", "-2.9534 0.0000 -2.9533", "2.9534 2.9534 0.0000"], "supercell_matrix": [[-3, -6, -3], [-3, 0, 3], [-3, 0, -3]], "nearest_image_Å": 17.7}, "run_times": ["r²SCAN relaxation in VASP, with core levels and a triplet's single point (217 atoms): 1,428 s on 16 vCPUs (AMD EPYC).", "r²SCAN relaxation of the perfect cell in VASP, with core levels (216 atoms): 286 s on 16 vCPUs (Intel Xeon).", "r²SCAN single point in VASP, and its Bader charges in critic2, 2 runs (216 to 217 atoms): 446 to 522 s each on 16 vCPUs (AMD EPYC).", "r²SCAN single points without a core hole and with each, in VASP, from a semilocal warm-up, 4 runs (216 to 217 atoms): 763 to 1,457 s each on 16 vCPUs (AMD EPYC).", "HSE06 single point without a core hole, in VASP, from a semilocal warm-up, 4 runs (216 to 217 atoms): 1,527 to 2,700 s each on 16 vCPUs (AMD EPYC, Intel Xeon).", "HSE06 single point with a core hole, in VASP, from a semilocal warm-up, 5 runs (216 to 217 atoms): 2,048 to 2,814 s each on 16 vCPUs (AMD EPYC).", "PBEsol single points without a core hole and with each, in VASP, from a semilocal warm-up, 4 runs (216 to 217 atoms): 291 to 824 s each on 16 vCPUs (AMD EPYC, Intel Xeon).", "PBEsol single point without a core hole, in VASP, from a semilocal warm-up (216 atoms): 126 s on 16 vCPUs (Intel Xeon)."]}